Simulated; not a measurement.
{"formula": "MnInZrS3", "space_group": "Cmcm", "property": "Bader charges", "method": {"name": "r²SCAN, with Bader's analysis of the density", "program": "our DFT code", "known_error": "In our tests on over 100 crystals, our DFT code's and VASP's mean charges of an element differed by 0.01 e in the median, and by about 0.3 e at most, in perchlorates, where our DFT code's match a calculation with all the electrons."}, "notes": ["Sites are numbered by element in the order of the structure's list, and are given only where an element's atoms differ by 0.05 e or more.", "A Bader charge is not an oxidation state: in a salt it's usually smaller, and in an alloy it also counts how the atoms share the space.", "Our own script averages the atoms' charges, and gives any maximum of the density on a bond between two like atoms of a non-metal or metalloid to those atoms.", "Electrons between the atoms, as in an electride, count as an atom's unless the density has a maximum there.", "The remaining notes are on the crystal's structure and ground state.", "Without a U, r²SCAN can turn an insulating sulfide or selenide with moments into a metal, as r²SCAN did GaV₄S₈ in our tests, though most such metals had no gap in HSE06 either.", "r²SCAN can give a metal moments that are too large, or that the real one lacks, and can choose the wrong order."], "structure": {"cell": {"a": 3.743, "b": 13.79, "c": 10.04}, "sites": [["Mn", "4c", 0, 0.4384, 0.25], ["In", "4c", 0, 0.7294, 0.25], ["Zr", "4a", 0, 0, 0], ["S", "4c", 0, 0.0507, 0.25], ["S", "8f", 0, 0.3708, 0.0361]], "relaxed_in": "r²SCAN", "starting_structure": "a calculated one from the Alexandria database"}, "values": {"mean_charges_e": {"Mn": 1.01, "In": 0.72, "Zr": 1.98, "S": -1.24}, "charges_of_unlike_sites_e": {"S1": -1.29, "S2": -1.21}, "mean_basin_volumes_Å3": {"Mn": 12.4, "In": 26.1, "Zr": 13.1, "S": 26.0}}, "ground_state": {"method": "r²SCAN", "program": "our DFT code", "energy_above_hull_meV_per_atom": 87, "magnetic_order": "antiferromagnetic"}, "run_times": {"this_property": ["Our DFT code, r²SCAN single point with Bader charges (24 atoms, 216 k-points, spin-polarised): 62 s on 16 vCPUs (AMD EPYC)."]}}